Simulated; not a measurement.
{"material": "amorphous Al₀.₅Ta₀.₅O₁.₄₅N₀.₃₆ on GaN", "family": "amorphous insulators on GaN and silicon carbide", "design": {"channel": "GaN", "host": "Al", "guest": "Ta", "share": 0.5, "nitrogen": 0.2}, "what": "one cell of amorphous Al₀.₅Ta₀.₅O₁.₄₅N₀.₃₆", "formula": "Al19Ta19N14O55", "method": "Quenched from the melt with the learned potential PET-MAD, which also gave the vibrations, and relaxed with its cell in r²SCAN (our DFT code). The gap with vibrations is from one snapshot, so its difference from the gap at rest is noisy. A gap is at Γ. It passes over one filled level for every 20 anions, and up to as many empty ones that are spread over fewer than ten atoms. The optical permittivity is from r²SCAN in VASP.", "check_against_measurements": {"summary": "Barriers for holes were compared with 18 photoemission values from three groups, mostly of simple oxides on GaN. A change of insulator within one group's values was 0.63 eV off, against 1.03 eV for predicting no change, but among the metal oxides alone it was hardly better than predicting no change. Barriers for electrons failed the same check (1.6 eV off, no better than no change), and oxynitrides, the interface's own dipole and the other properties are unchecked.", "properties": {"barrier for holes": {"bar": "missed, with an error in a change of 0.63 eV, where 0.5 was allowed and predicting no change gives 1.03", "least_change_taken_as_resolved": "0.65 eV"}}, "failed": {"barrier for electrons": "an error in a change of 1.63 eV, against a bar of 0.50 and 1.60 for predicting no change"}}, "caveats": ["The hybrid's gaps of these glasses can miss those of real films by about 2 eV either way. Silica's is 9.9 eV against a measured 8.9 (Afanas'ev and Stesmans, 2000), and MgO's barriers on GaN are 2.3 eV for holes and 0.1 for electrons, against a measured 1.2 and 2.8 (Supardan and colleagues, 2019)."], "caution": "Some of these results are doubtful; see the notes after them.", "quench_ps": 13.8, "partly_crystallised": false, "density_g_cm3": 5.705, "optical_permittivity_zz": 3.627, "gap_ev": {"r2scan": 3.194, "hse06": 4.061, "dielectric_dependent_pbe0": 5.028, "dielectric_dependent_pbe0_with_vibrations": 5.175}, "cations": {"Al": {"anions_around": 4.316, "median_bond_angstrom": 1.803}, "Ta": {"anions_around": 5.158, "median_bond_angstrom": 1.976}}, "largest_force_left_ev_angstrom": 0.05, "structure_from_learned_potential": {"lattice_angstrom": [[11.359, 0.0, 0.0], [0.0, 11.359, 0.0], [0.0, 0.0, 11.359]], "sites_fractional": [["Al", 0.1196, 0.2087, 0.4952], ["O", 0.4001, 0.1253, 0.9337], ["O", 0.026, 0.294, 0.9943], ["Al", 0.98, 0.6696, 0.1214], ["O", 0.66, 0.5177, 0.2463], ["O", 0.0407, 0.9758, 0.8612], ["O", 0.6654, 0.2478, 0.8874], ["Ta", 0.72, 0.3841, 0.7723], ["O", 0.1442, 0.1816, 0.3349], ["O", 0.1237, 0.7316, 0.8804], ["O", 0.6089, 0.9522, 0.5333], ["O", 0.9554, 0.2347, 0.4946], ["O", 0.9586, 0.5275, 0.0478], ["N", 0.021, 0.8061, 0.4172], ["Ta", 0.9827, 0.9638, 0.4934], ["Al", 0.0889, 0.8402, 0.2591], ["Ta", 0.274, 0.7365, 0.9425], ["O", 0.8242, 0.1347, 0.1804], ["Al", 0.8723, 0.1732, 0.6182], ["Ta", 0.1367, 0.4591, 0.5943], ["O", 0.2412, 0.5842, 0.6141], ["Al", 0.1842, 0.3077, 0.993], ["Ta", 0.2937, 0.2098, 0.7376], ["Ta", 0.4332, 0.4763, 0.8826], ["O", 0.5584, 0.6275, 0.4308], ["O", 0.6005, 0.6622, 0.6542], ["O", 0.1136, 0.7325, 0.1555], ["Ta", 0.9205, 0.5939, 0.6391], ["N", 0.0157, 0.4705, 0.7049], ["O", 0.8739, 0.0188, 0.6048], ["O", 0.6116, 0.7755, 0.8897], ["N", 0.9132, 0.0423, 0.3645], ["Al", 0.5491, 0.4786, 0.3504], ["Al", 0.6658, 0.5789, 0.54], ["O", 0.3701, 0.9983, 0.5131], ["Ta", 0.5144, 0.7332, 0.7682], ["O", 0.2686, 0.441, 0.9909], ["N", 0.4893, 0.4687, 0.0484], ["N", 0.0405, 0.5789, 0.5057], ["Ta", 0.1539, 0.7129, 0.5178], ["Al", 0.3127, 0.9323, 0.6448], ["O", 0.4181, 0.5524, 0.2875], ["Al", 0.8596, 0.5885, 0.9374], ["Al", 0.7436, 0.1946, 0.0429], ["Ta", 0.005, 0.1393, 0.8834], ["Ta", 0.5388, 0.137, 0.8491], ["O", 0.518, 0.3331, 0.2876], ["Al", 0.36, 0.9475, 0.364], ["N", 0.2026, 0.2768, 0.6183], ["O", 0.8056, 0.6477, 0.4991], ["Ta", 0.6548, 0.4738, 0.0942], ["Ta", 0.9688, 0.8082, 0.8331], ["Al", 0.8726, 0.7196, 0.3763], ["O", 0.8278, 0.8872, 0.8351], ["Ta", 0.3388, 0.5266, 0.1355], ["O", 0.4769, 0.8403, 0.3485], ["O", 0.7363, 0.2552, 0.632], ["O", 0.5483, 0.1787, 0.4594], ["O", 0.283, 0.7139, 0.4144], ["O", 0.2161, 0.2664, 0.1451], ["N", 0.1836, 0.1928, 0.8779], ["O", 0.1118, 0.0547, 0.5287], ["N", 0.5809, 0.4644, 0.808], ["O", 0.8939, 0.6552, 0.2442], ["N", 0.3996, 0.0865, 0.2653], ["O", 0.3642, 0.3496, 0.8002], ["N", 0.3292, 0.6783, 0.0908], ["O", 0.1373, 0.3731, 0.4345], ["O", 0.9593, 0.9035, 0.19], ["Ta", 0.1295, 0.3517, 0.2707], ["N", 0.3846, 0.6395, 0.8413], ["O", 0.4364, 0.8584, 0.702], ["Ta", 0.811, 0.9608, 0.2183], ["O", 0.9204, 0.7351, 0.9871], ["O", 0.9921, 0.7603, 0.6641], ["O", 0.1996, 0.0415, 0.0618], ["O", 0.2684, 0.0357, 0.7494], ["O", 0.7743, 0.3475, 0.0816], ["O", 0.7623, 0.8387, 0.3429], ["O", 0.6128, 0.4313, 0.49], ["O", 0.6053, 0.1775, 0.1144], ["O", 0.1893, 0.4931, 0.2146], ["O", 0.7227, 0.5939, 0.0161], ["O", 0.8606, 0.1317, 0.9615], ["O", 0.3166, 0.8893, 0.9287], ["Al", 0.5105, 0.0644, 0.5595], ["Al", 0.6535, 0.2843, 0.4995], ["O", 0.7428, 0.258, 0.374], ["N", 0.9679, 0.3368, 0.2353], ["O", 0.6212, 0.0045, 0.8725], ["N", 0.4733, 0.1486, 0.6956], ["Al", 0.7078, 0.8901, 0.929], ["O", 0.2016, 0.8344, 0.6169], ["Al", 0.2639, 0.0391, 0.9172], ["Al", 0.4311, 0.6897, 0.3722], ["Ta", 0.8886, 0.2069, 0.3276], ["Al", 0.9307, 0.3807, 0.0801], ["N", 0.2118, 0.9415, 0.2941], ["O", 0.7369, 0.9194, 0.0784], ["O", 0.9512, 0.202, 0.7456], ["O", 0.8732, 0.6527, 0.7973], ["Al", 0.6237, 0.9, 0.394], ["O", 0.6478, 0.0236, 0.2967], ["O", 0.77, 0.4938, 0.6472], ["Ta", 0.2372, 0.087, 0.2136], ["Ta", 0.5479, 0.1689, 0.2709], ["O", 0.8267, 0.4379, 0.8772]]}, "structure_after_r2scan": {"lattice_angstrom": [[11.275, 0.038, -0.146], [0.038, 11.335, -0.053], [-0.146, -0.053, 11.451]], "sites_fractional": [["Al", 0.1223, 0.2162, 0.4955], ["O", 0.3968, 0.1254, 0.9312], ["O", 0.0263, 0.2912, 0.9969], ["Al", 0.978, 0.6651, 0.1299], ["O", 0.6634, 0.511, 0.2448], ["O", 0.0414, 0.9761, 0.8631], ["O", 0.6656, 0.2509, 0.8867], ["Ta", 0.7226, 0.3833, 0.7717], ["O", 0.162, 0.1868, 0.341], ["O", 0.124, 0.7316, 0.8798], ["O", 0.6105, 0.9532, 0.5333], ["O", 0.9543, 0.2373, 0.4945], ["O", 0.9597, 0.5238, 0.0537], ["N", 0.0205, 0.8059, 0.4161], ["Ta", 0.992, 0.9652, 0.4959], ["Al", 0.0873, 0.8419, 0.2622], ["Ta", 0.2789, 0.7366, 0.9325], ["O", 0.8227, 0.1314, 0.1817], ["Al", 0.8741, 0.1748, 0.6168], ["Ta", 0.1378, 0.4655, 0.5975], ["O", 0.2465, 0.5901, 0.6104], ["Al", 0.185, 0.305, 0.9952], ["Ta", 0.2905, 0.2078, 0.7399], ["Ta", 0.4374, 0.4748, 0.8827], ["O", 0.5631, 0.6273, 0.4242], ["O", 0.5976, 0.6597, 0.6475], ["O", 0.1112, 0.7229, 0.1747], ["Ta", 0.9189, 0.5992, 0.6441], ["N", 0.0217, 0.48, 0.7093], ["O", 0.8796, 0.0205, 0.6014], ["O", 0.6077, 0.7748, 0.8847], ["N", 0.9209, 0.0428, 0.3642], ["Al", 0.55, 0.4786, 0.345], ["Al", 0.6671, 0.5774, 0.5373], ["O", 0.3691, 0.9971, 0.5113], ["Ta", 0.5119, 0.728, 0.7613], ["O", 0.2675, 0.4387, 0.9891], ["N", 0.4908, 0.4699, 0.0483], ["N", 0.0385, 0.5844, 0.5096], ["Ta", 0.1591, 0.7125, 0.5086], ["Al", 0.3065, 0.9342, 0.6387], ["O", 0.4206, 0.5567, 0.2785], ["Al", 0.8612, 0.5869, 0.9411], ["Al", 0.7425, 0.1931, 0.0438], ["Ta", 0.0024, 0.1394, 0.8855], ["Ta", 0.5355, 0.1406, 0.8506], ["O", 0.5113, 0.332, 0.2881], ["Al", 0.3605, 0.947, 0.3628], ["N", 0.2016, 0.2845, 0.6228], ["O", 0.8061, 0.6474, 0.5004], ["Ta", 0.6587, 0.474, 0.092], ["Ta", 0.9638, 0.8076, 0.8399], ["Al", 0.8731, 0.7171, 0.3786], ["O", 0.8238, 0.8902, 0.8451], ["Ta", 0.3349, 0.5289, 0.1292], ["O", 0.4799, 0.8422, 0.3454], ["O", 0.7363, 0.2554, 0.6283], ["O", 0.5443, 0.1778, 0.4593], ["O", 0.289, 0.7164, 0.41], ["O", 0.2181, 0.2639, 0.1458], ["N", 0.1812, 0.1936, 0.8765], ["O", 0.1181, 0.0628, 0.5294], ["N", 0.585, 0.4691, 0.8109], ["O", 0.8881, 0.6503, 0.2473], ["N", 0.402, 0.082, 0.2631], ["O", 0.3762, 0.3379, 0.8079], ["N", 0.322, 0.6807, 0.0835], ["O", 0.1334, 0.3784, 0.4375], ["O", 0.9579, 0.902, 0.1872], ["Ta", 0.135, 0.35, 0.2749], ["N", 0.3845, 0.6347, 0.8348], ["O", 0.425, 0.8493, 0.6958], ["Ta", 0.8096, 0.9576, 0.2194], ["O", 0.9244, 0.7316, 0.9925], ["O", 0.9794, 0.7666, 0.673], ["O", 0.1993, 0.0422, 0.0588], ["O", 0.2634, 0.0346, 0.7463], ["O", 0.7768, 0.3449, 0.0813], ["O", 0.7641, 0.8389, 0.3442], ["O", 0.6136, 0.4311, 0.4856], ["O", 0.6041, 0.1794, 0.1147], ["O", 0.1927, 0.4891, 0.2143], ["O", 0.7249, 0.5961, 0.0188], ["O", 0.8596, 0.131, 0.9638], ["O", 0.3204, 0.8904, 0.9254], ["Al", 0.5098, 0.0643, 0.5591], ["Al", 0.6516, 0.2833, 0.4965], ["O", 0.7359, 0.2535, 0.3698], ["N", 0.9724, 0.3296, 0.2367], ["O", 0.618, 0.0075, 0.8768], ["N", 0.4711, 0.144, 0.6958], ["Al", 0.701, 0.8894, 0.9319], ["O", 0.1875, 0.8429, 0.605], ["Al", 0.2608, 0.0378, 0.9152], ["Al", 0.436, 0.6919, 0.3648], ["Ta", 0.8865, 0.2063, 0.3272], ["Al", 0.9328, 0.3771, 0.0836], ["N", 0.2103, 0.9444, 0.2937], ["O", 0.7296, 0.9159, 0.0814], ["O", 0.9449, 0.2047, 0.7495], ["O", 0.8699, 0.6522, 0.8029], ["Al", 0.6268, 0.902, 0.3948], ["O", 0.6498, 0.0251, 0.2994], ["O", 0.7696, 0.4944, 0.6499], ["Ta", 0.2386, 0.0865, 0.2114], ["Ta", 0.5483, 0.1695, 0.2702], ["O", 0.8303, 0.4368, 0.8776]]}, "notes_on_the_results": {"known_limit": "Against 12 measured cases on GaN and SiC, ten of this method's conduction edges were within about 0.8 eV, as often high as low. MgO's was about 3 eV too low, and that of an oxide of Al and Ti 1.5 eV too high. So a change in the barrier for electrons between insulators was no better than predicting none. "}, "run_times": ["r²SCAN and HSE06 on the channel's crystal in our DFT code (4 atoms): 11 s on 16 vCPUs (Intel Xeon).", "melt, quench and vibrations of the glass with PET-MAD, 6 runs (107 atoms): 2,196 to 2,547 s each on 4 vCPUs (AMD EPYC).", "r²SCAN relaxation of the glass in our DFT code, 6 runs (107 atoms): 166 to 390 s each on 16 vCPUs (AMD EPYC, Intel Xeon).", "levels of the glass in our DFT code, once with HSE06 and twice with dielectric-dependent PBE0, 6 runs (107 atoms): 155 to 775 s each on 16 vCPUs (AMD EPYC, Intel Xeon).", "melt and quench of the insulator on the channel with PET-MAD, 10 runs (289 atoms): 1,052 to 3,709 s each on 16 vCPUs (AMD EPYC, Intel Xeon).", "r²SCAN relaxation of the stack in our DFT code, 10 runs (379 atoms): 379 to 1,660 s each on 16 vCPUs (AMD EPYC, Intel Xeon)."]}